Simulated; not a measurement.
{"formula": "Sc2WO6", "space_group": "P4_2/mnm", "property": "band gap's change with temperature", "method": {"name": "the non-adiabatic theory of Allen, Heine and Cardona, with r²SCAN's electrons and harmonic phonons from displaced atoms in a supercell, and a learned potential's thermal expansion", "program": "VASP 6.6.1, with our DFT code for the Born charges, the electronic permittivity and the expansion's effect on the gap; UPET 0.3.1 for the learned potentials; phonopy 4.13.0 to test the phonons; and our own scripts for the force constants, the longest polar waves, Fröhlich's estimate and the expansion", "known_error": "In our tests on tetrahedral group IV, III–V and II–VI semiconductors, 12 slopes near 300 K were typically 12% off measurement, mostly too gentle, and 15 zero-point shifts 40% off (most against the values in Miglio et al., arXiv:2011.12765), mostly too large in size, but other crystals may err far more: in LiH the method missed nearly all of the gap's measured fall from 0 to 300 K."}, "notes": ["Each shift, and each change of the cell, is from the static crystal, whose atoms are at rest. A band edge's shift is positive upward in energy. The edges' wave vectors are the ground state's, and a real or warm crystal may order its valleys otherwise. Excitons, spin–orbit coupling and the phonons' anharmonicity are left out.", "The thermal expansion is by the quasi-harmonic approximation to first order, in the learned potential PET-OMAD, on a structure that the potential relaxed and DFT didn't. Its strains are put on the cell that is given, and DFT gives their effect on the gap.", "Such potentials' expansions are typically 10 to 20% off measurement, and sometimes far more, and they often err on which axis expands more.", "The phonons were calculated in one supercell, of 72 atoms and with one wave vector for its electrons, and interpolated to a mesh of 18×18×8, with a correction for longer polar waves.", "A broadening of the levels by 20 meV leaves the polar phonons' part of the slope unsure by about 20%, and usually too steep.", "With W, spin–orbit coupling can change an edge and its shift.", "Fröhlich's binding, αħω, is what the field of the polar phonons alone would give a carrier at its band edge, and is only for comparison. Its mass is the square of the mean of √m over directions and over the edge's bands, a polar phonon's energy from the edge.", "A band edge's k is in the reciprocal vectors of the cell that is given.", "The gap at 300 K is the ground state's gap without spin–orbit coupling plus the shift, so it has that gap's error.", "The remaining notes are on the crystal's structure and ground state.", "The gap in r²SCAN is typically 20 to 30% too narrow, by our tests.", "With spin–orbit coupling a gap in r²SCAN is usually too narrow, so it needn't be nearer the real one than the gap without."], "structure": {"cell": {"a": 4.755, "c": 9.333}, "sites": [["Sc", "4e", 0, 0, 0.3336], ["W", "2a", 0, 0, 0], ["O", "4f", 0.2875, 0.2875, 0], ["O", "8j", 0.3102, 0.3102, 0.347]], "relaxed_in": "r²SCAN", "starting_structure": "a calculated one from the Alexandria database"}, "values": {"slope_at_300_K_meV_per_K": -0.33, "zero_point_shift_meV": -516, "shift_at_300_K_meV": -558, "change_from_0_to_300_K_meV": -42, "band_gap_at_300_K_in_r²SCAN_eV": 2.35, "by_vibrations_at_a_fixed_lattice": {"slope_at_300_K_meV_per_K": -0.3, "zero_point_shift_meV": -499, "shift_at_300_K_meV": -536}, "by_thermal_expansion": {"slope_at_300_K_meV_per_K": -0.04, "zero_point_shift_meV": -17, "shift_at_300_K_meV": -22}, "valence_edge_at_a_fixed_lattice": {"at": "Γ", "slope_at_300_K_meV_per_K": 0.23, "zero_point_shift_meV": 248, "shift_at_300_K_meV": 282}, "conduction_edge_at_a_fixed_lattice": {"at": "a point near k = (0.19, 0, 0)", "slope_at_300_K_meV_per_K": -0.07, "zero_point_shift_meV": -251, "shift_at_300_K_meV": -253}, "frohlich_coupling": {"hole": 3.0, "electron": 3.2}, "frohlich_binding_meV": {"hole": 262, "electron": 283}, "frohlich_mass_m_e": {"hole": 2.1, "electron": 2.4}, "mean_electronic_permittivity": 5.1, "mean_static_permittivity": 29.7, "mean_polar_phonon_meV": 87, "mean_phonon_meV": 48, "rms_displacement_along_one_axis_pm": {"O": {"0 K": 5.4, "300 K": 7.5}, "Sc": {"0 K": 4.1, "300 K": 6.8}, "W": {"0 K": 2.6, "300 K": 5.3}}, "volume_change_in_a_learned_potential_percent": {"0 K": 0.66, "300 K": 0.85}, "axes_change_at_300_K_in_a_learned_potential_percent": {"a": 0.3, "c": 0.26}}, "ground_state": {"method": "r²SCAN", "program": "our DFT code", "energy_above_hull_meV_per_atom": 9, "band_gap_eV": 2.91, "band_gap_with_spin_orbit_eV": 2.81, "magnetic_order": "none"}, "notes_on_the_results": {"notes": ["A second learned potential, PET-MAD, gives its own expansion, likewise of a structure that it relaxed, which moves the gap by −15 meV at 0 K and −19 meV at 300 K, with a slope of −0.030 meV/K.", "Halving that mesh moves the shifts at 0 and 300 K by 1 and 2 meV, and the slope by 0.01 meV/K.", "In VASP's runs for the vibrations, the gap between the wave vectors of the ground state's edges is 2.90 eV before any shift.", "The remaining notes are on the crystal's structure and ground state.", "The crystal lies 9 meV per atom above another structure of this formula, one built by analogy with a form of Sc₂TeO₆, in space group P321."]}, "run_times": {"this_property": ["Our DFT code, r²SCAN single point, 8 runs (18 atoms): from 10 s (64 k-points) to 15 s (192 k-points) on 4 vCPUs (AMD EPYC), summing to 1.7 min.", "Our DFT code, r²SCAN DFPT permittivity and Born charges with their ground state (18 atoms, 64 k-points, further k-points of its own for the field's response): 13 s on 16 vCPUs (AMD EPYC).", "The learned potential PET-OMAD, relaxation, and quasi-harmonic phonons in supercells (18-atom unit cell): 3.2 min on 4 vCPUs (AMD EPYC).", "Our DFT code, r²SCAN single point with band energies, 8 runs (18 atoms, 75 k-points): from 8 s (bands at 11 k-points) to 18 s (bands at 31 k-points) on 4 vCPUs (AMD EPYC), summing to 1.9 min.", "The learned potential PET-MAD, relaxation, and quasi-harmonic phonons in supercells (18-atom unit cell): 5.5 min on 4 vCPUs (AMD EPYC).", "Our DFT code, r²SCAN single point with band energies (18 atoms, 75 k-points, bands at 1 k-point): 6 s on 4 vCPUs (Intel Xeon 6975P-C)."]}}